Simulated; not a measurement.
{"material": "amorphous SiO₂/largely crystalline HfO₂ with an oxide layer of Sc, at 3.6×10¹⁴ cations/cm²", "family": "thinner and thicker dipole layers between amorphous silica and largely crystalline hafnia", "design": {"dopant": "Sc", "codopant": null, "share": 50, "cations": 4}, "added_cations_1e14_per_cm2": {"Sc": 3.63}, "method": "Learned potentials made this structure. NEP89 quenched the two films, and PET-MAD relaxed them, and then, with every mass set to 25 u, melted the middle of the stack at 5000 K, held it at 3200 K for 4.5 ps, cooled it to 1400 K in 9 ps and then to 100 K, and relaxed it. r²SCAN at 500 eV (PAW, Γ point, dipole correction) then relaxed it for up to 12 steps, towards 0.12 eV/Å. Atoms tagged 0 stayed where the potentials put them, and those tagged 2 moved as one body. The undoped stacks' and crystalline oxides' values were calculated beforehand in the DFT code, with the same PAW files. A threshold shift is the vacuum step of a blank, which is the same stack with a layer of HfO₂, less this stack's. The blank's layer has as many cations as this one. What HSE06 adds to the blank is taken from a blank with eight. No cell was tested for whether bonds still join the silica to the hafnia.", "check_against_measurements": "At this dose the method failed its check. With La, Al and Y, mean shifts from the blank were 0.165 V off, where predicting no shift gives 0.166, though the three came out in the measured order. From the stack with no layer, which wasn't the check's zero, they were 0.05 V off. The measured values were interpolated or scaled from other doses, and the other elements and quantities are unchecked at this one. Measured with Sc alone, in other stacks: −0.05 V for a whole film of its oxide, with fixed charge taken out (Adachi et al., ECS Transactions 11(4), 157, 2007).", "limits": "There is no silicon channel, gate metal or fixed charge, and the layer was put at the interface by hand. The potentials have no explicit long-range electrostatics. PET-MAD's energies favour large dipoles more than r²SCAN's do, so it probably exaggerates differences between layers. The slab's free faces can set its gap. The melt's height is fixed by an assumed volume for each oxide, which the added thickness mostly repeats.", "note": "This is one small glass. Its step scatters from glass to glass by 0.6 to 1.2 V, depending on the layer, so only the mean of many is a prediction. A state's shares are as the DFT code divides it among the atoms, and another division would give other shares.", "zero_of_the_shifts": "The blank only adds HfO₂ to HfO₂, which should shift nothing, yet its vacuum step lies 0.21 ± 0.05 V from that of the stack with no layer, for an unknown cause. So the zero of these shifts is unsure by about that much, and those from the blank were mostly more negative than the measured ones. This layer's mean shift is negative from the blank and positive from the stack with no layer, so the calculation doesn't show which way it moves a threshold.", "threshold_shift_of_all_cells_V": {"mean": -0.007, "standard_error": 0.067, "cells": 128, "mean_from_the_stack_with_no_layer": 0.206}, "r2SCAN": {"vacuum_step_hafnia_less_silica_eV": -2.022, "slab_gap_eV": 4.388, "highest_filled_state_shares": {"Si": 0.02, "O": 0.95, "Hf": 0.02, "Sc": 0.01}, "lowest_empty_state_shares": {"Si": 0.0, "O": 0.31, "Hf": 0.38, "Sc": 0.3}, "threshold_shift_V": 0.955, "largest_force_left_eV_per_angstrom": 0.082, "dopants": {"Sc": {"effective_coordination_number": 4.61, "oxygen_bond_angstrom": 2.074, "share_of_its_oxygens_on_Si": 0.53, "share_of_its_oxygens_on_Hf": 0.74}}, "Si_O_Si_bridges": 43, "oxygens_on_one_Si": 10, "O_O_bonds": 0}, "structure_from_the_learned_potentials": {"cell_angstrom": [10.5, 10.5, 27.0], "elements": "Si Si Si O O Si O Si O O O O O Si O Si O Si O O O Si O O Si O O O O O Si Si Si O Si Si O Si O O O O Si O Si O O O O O Si Si O O O Si Si O O O Si O O Si O O O O O O O O Hf O O O Hf O O O O O O O O O O O Hf Hf O O O O Hf O Hf Hf Hf Hf Hf O O O O Hf O Hf O Hf Hf O O O O Hf O O Hf O Hf Hf Hf O O Hf Hf O Hf Hf O O O O Hf O O O O O O O O O O O Sc O Sc Sc O O Sc O", "tags": "1000001001111010101000100000111111001100000110100011111111101111011010001222122122122221111112211121212112121222112111222112211122122121112212211111111111", "positions_angstrom": [[3.402, 8.148, 12.922], [4.351, 6.326, 8.635], [2.448, 8.462, 7.787], [2.838, 4.144, 5.946], [7.627, 9.33, 5.089], [5.653, 1.527, 7.536], [5.314, 0.613, 8.765], [7.677, 0.293, 5.783], [6.146, 0.677, 6.217], [2.66, 2.352, 12.34], [10.464, 0.471, 14.288], [4.145, 6.259, 10.228], [4.974, 7.945, 12.546], [7.079, 5.138, 5.889], [9.26, 0.082, 11.868], [1.261, 4.443, 6.196], [1.705, 5.581, 10.009], [0.442, 7.311, 6.137], [4.872, 9.254, 10.425], [1.574, 8.473, 6.403], [0.241, 3.421, 5.395], [9.214, 2.897, 5.712], [8.145, 3.811, 12.171], [8.537, 1.519, 5.052], [8.112, 7.9, 5.719], [5.745, 7.101, 8.477], [7.882, 7.853, 7.34], [10.353, 6.924, 7.588], [10.225, 4.073, 10.468], [0.887, 0.794, 10.744], [10.452, 7.949, 9.046], [9.914, 0.247, 10.355], [8.326, 7.18, 10.987], [9.87, 7.32, 10.427], [7.291, 6.694, 8.329], [4.309, 4.074, 6.625], [7.287, 8.436, 11.004], [9.514, 1.108, 13.122], [3.362, 9.729, 8.134], [4.557, 2.524, 6.937], [8.149, 4.062, 5.327], [8.451, 0.153, 7.201], [8.473, 1.536, 8.069], [9.869, 9.488, 9.313], [4.153, 10.3, 9.452], [7.405, 5.312, 7.481], [1.525, 8.269, 9.1], [3.285, 7.091, 7.701], [7.002, 2.208, 8.139], [9.685, 7.836, 5.284], [5.897, 8.98, 11.662], [9.758, 3.938, 12.055], [7.796, 6.254, 9.775], [2.42, 7.282, 11.924], [1.991, 2.972, 9.812], [3.552, 3.533, 13.08], [2.184, 1.761, 10.884], [9.054, 1.353, 9.559], [8.332, 6.384, 16.468], [4.376, 4.826, 8.06], [2.825, 5.968, 11.087], [8.322, 6.614, 12.473], [3.07, 4.883, 12.259], [1.019, 4.222, 9.456], [0.984, 4.418, 7.816], [3.356, 0.816, 10.369], [10.229, 2.465, 12.624], [9.368, 2.627, 7.309], [8.12, 2.411, 16.809], [7.318, 6.586, 5.154], [1.026, 5.926, 5.559], [5.529, 4.662, 5.699], [1.467, 9.725, 17.814], [3.757, 6.242, 20.125], [6.244, 0.996, 21.884], [3.757, 9.742, 20.127], [6.378, 2.85, 17.769], [6.287, 6.243, 19.927], [1.04, 6.238, 19.948], [5.438, 3.149, 16.055], [6.243, 4.494, 21.882], [3.445, 0.988, 21.945], [8.26, 4.515, 14.779], [8.684, 7.99, 21.948], [0.999, 4.489, 21.904], [6.244, 7.999, 21.877], [9.014, 2.735, 20.133], [2.482, 4.193, 17.708], [8.952, 8.31, 16.765], [3.803, 7.901, 16.391], [5.022, 8.038, 18.216], [3.243, 7.37, 14.352], [0.197, 5.593, 15.944], [6.286, 9.749, 19.923], [2.296, 6.24, 21.528], [0.392, 7.519, 14.267], [1.234, 6.12, 17.764], [9.126, 4.315, 16.637], [10.131, 0.987, 20.428], [9.145, 6.386, 14.228], [7.537, 9.74, 21.512], [2.638, 6.162, 16.261], [1.041, 9.74, 19.947], [7.881, 10.202, 16.594], [0.121, 2.744, 16.239], [2.296, 2.738, 21.528], [7.53, 8.124, 18.135], [10.128, 4.487, 20.43], [5.239, 6.211, 16.285], [7.537, 6.24, 21.515], [2.296, 9.74, 21.528], [9.013, 9.738, 20.131], [10.372, 7.773, 18.176], [2.421, 7.902, 18.008], [6.288, 2.738, 19.925], [1.295, 2.589, 17.909], [5.506, 1.02, 18.219], [10.498, 9.669, 16.382], [7.536, 2.737, 21.514], [3.444, 7.99, 21.944], [4.875, 4.492, 20.408], [4.034, 4.536, 16.401], [6.588, 6.268, 17.806], [1.041, 2.734, 19.946], [3.759, 2.741, 20.129], [9.507, 1.041, 16.205], [6.202, 9.69, 17.759], [2.689, 9.568, 13.099], [4.874, 7.993, 20.406], [4.876, 0.992, 20.408], [2.41, 0.989, 17.868], [1.0, 7.991, 21.905], [8.683, 4.487, 21.946], [10.417, 4.499, 18.321], [10.13, 7.99, 20.43], [5.113, 4.519, 18.275], [7.621, 4.54, 18.019], [8.294, 8.305, 14.756], [1.0, 0.991, 21.905], [8.686, 0.986, 21.946], [10.296, 0.971, 18.206], [9.014, 6.239, 20.136], [3.443, 4.491, 21.943], [6.289, 10.101, 12.748], [3.015, 4.037, 14.588], [5.466, 9.235, 15.898], [7.057, 3.266, 13.671], [5.135, 3.297, 13.132], [1.271, 9.369, 14.466], [1.684, 5.869, 14.345], [10.479, 5.056, 13.075], [8.156, 1.337, 14.09], [6.957, 9.794, 14.542], [2.543, 9.456, 16.032]]}, "structure_after_r2SCAN": {"cell_angstrom": [10.5, 10.5, 27.0], "elements": "Si Si Si O O Si O Si O O O O O Si O Si O Si O O O Si O O Si O O O O O Si Si Si O Si Si O Si O O O O Si O Si O O O O O Si Si O O O Si Si O O O Si O O Si O O O O O O O O Hf O O O Hf O O O O O O O O O O O Hf Hf O O O O Hf O Hf Hf Hf Hf Hf O O O O Hf O Hf O Hf Hf O O O O Hf O O Hf O Hf Hf Hf O O Hf Hf O Hf Hf O O O O Hf O O O O O O O O O O O Sc O Sc Sc O O Sc O", "tags": "1000001001111010101000100000111111001100000110100011111111101111011010001222122122122221111112211121212112121222112111222112211122122121112212211111111111", "positions_angstrom": [[3.375, 7.987, 12.846], [4.351, 6.326, 8.635], [2.448, 8.462, 7.787], [2.838, 4.144, 5.946], [7.627, 9.33, 5.089], [5.653, 1.527, 7.536], [5.344, 0.588, 8.76], [7.677, 0.293, 5.783], [6.146, 0.677, 6.217], [2.485, 2.225, 12.224], [10.397, 0.186, 14.122], [4.128, 6.146, 10.218], [4.967, 7.838, 12.504], [7.079, 5.138, 5.889], [9.246, -0.178, 11.722], [1.261, 4.443, 6.196], [1.635, 5.45, 10.004], [0.442, 7.311, 6.137], [4.862, 9.13, 10.339], [1.574, 8.473, 6.403], [0.241, 3.421, 5.395], [9.214, 2.897, 5.712], [8.035, 3.529, 11.968], [8.537, 1.519, 5.052], [8.112, 7.9, 5.719], [5.745, 7.101, 8.477], [7.882, 7.853, 7.34], [10.353, 6.924, 7.588], [10.142, 3.902, 10.338], [0.893, 0.573, 10.579], [10.462, 7.877, 9.025], [9.89, 0.093, 10.23], [8.341, 7.082, 10.95], [9.891, 7.293, 10.442], [7.291, 6.694, 8.329], [4.309, 4.074, 6.625], [7.28, 8.317, 10.996], [9.449, 0.846, 12.974], [3.362, 9.729, 8.134], [4.557, 2.524, 6.937], [8.149, 4.062, 5.327], [8.451, 0.153, 7.201], [8.473, 1.536, 8.069], [9.801, 9.38, 9.157], [4.186, 10.256, 9.427], [7.405, 5.312, 7.481], [1.528, 8.24, 9.102], [3.285, 7.091, 7.701], [7.002, 2.208, 8.139], [9.685, 7.836, 5.284], [5.866, 8.871, 11.581], [9.644, 3.674, 11.891], [7.843, 6.186, 9.72], [2.394, 7.219, 11.782], [1.923, 2.82, 9.696], [3.426, 3.349, 12.934], [2.121, 1.608, 10.76], [9.05, 1.283, 9.546], [8.171, 6.011, 16.282], [4.376, 4.826, 8.06], [2.778, 5.861, 11.026], [8.246, 6.351, 12.35], [2.936, 4.785, 12.237], [0.971, 4.102, 9.407], [0.984, 4.418, 7.816], [3.401, 0.749, 10.371], [10.134, 2.202, 12.444], [9.368, 2.627, 7.309], [7.934, 2.018, 16.596], [7.318, 6.586, 5.154], [1.026, 5.926, 5.559], [5.529, 4.662, 5.699], [1.283, 9.328, 17.614], [3.569, 5.822, 19.9], [6.057, 0.576, 21.66], [3.57, 9.322, 19.902], [6.194, 2.442, 17.54], [6.099, 5.823, 19.703], [0.852, 5.818, 19.724], [5.253, 2.763, 15.841], [6.056, 4.074, 21.657], [3.257, 0.568, 21.72], [8.103, 4.157, 14.579], [8.496, 7.57, 21.723], [0.811, 4.069, 21.68], [6.056, 7.579, 21.653], [8.826, 2.315, 19.908], [2.29, 3.811, 17.502], [8.788, 7.938, 16.586], [3.637, 7.519, 16.226], [4.854, 7.635, 18.012], [3.164, 7.072, 14.186], [0.028, 5.212, 15.747], [6.098, 9.329, 19.699], [2.108, 5.82, 21.303], [0.286, 7.184, 14.13], [1.06, 5.715, 17.541], [8.95, 3.913, 16.43], [9.944, 0.567, 20.203], [9.033, 6.036, 14.091], [7.349, 9.32, 21.288], [2.479, 5.794, 16.056], [0.853, 9.32, 19.722], [7.7, 9.827, 16.394], [-0.061, 2.363, 16.031], [2.108, 2.318, 21.303], [7.358, 7.735, 17.938], [9.941, 4.067, 20.206], [5.086, 5.82, 16.088], [7.349, 5.82, 21.29], [2.108, 9.32, 21.304], [8.826, 9.318, 19.906], [10.194, 7.386, 17.976], [2.236, 7.496, 17.829], [6.101, 2.318, 19.7], [1.112, 2.198, 17.693], [5.326, 0.613, 17.998], [10.326, 9.292, 16.166], [7.349, 2.317, 21.289], [3.256, 7.57, 21.719], [4.688, 4.072, 20.184], [3.874, 4.164, 16.223], [6.432, 5.878, 17.594], [0.853, 2.314, 19.721], [3.572, 2.321, 19.904], [9.333, 0.672, 15.976], [6.035, 9.292, 17.556], [2.664, 9.391, 13.087], [4.686, 7.573, 20.182], [4.689, 0.572, 20.183], [2.218, 0.599, 17.677], [0.812, 7.571, 21.68], [8.495, 4.067, 21.721], [10.232, 4.089, 18.108], [9.942, 7.57, 20.205], [4.931, 4.105, 18.068], [7.432, 4.138, 17.792], [8.156, 7.954, 14.587], [0.813, 0.571, 21.68], [8.499, 0.566, 21.722], [10.111, 0.578, 17.994], [8.826, 5.819, 19.911], [3.255, 4.071, 21.718], [6.221, 10.029, 12.635], [2.862, 3.723, 14.442], [5.301, 8.837, 15.709], [6.932, 2.947, 13.432], [5.003, 3.133, 12.918], [1.134, 9.045, 14.305], [1.584, 5.56, 14.141], [10.358, 4.762, 12.932], [8.11, 1.069, 13.948], [6.788, 9.406, 14.401], [2.389, 9.079, 15.887]]}, "run_times": ["melt and quench of 2 cells with the learned potential PET-MAD, 64 runs (154 atoms): 1,883 to 4,346 s each on 4 vCPUs (AMD EPYC, Intel Xeon).", "r²SCAN relaxation, 128 runs (154 atoms): 101 to 874 s each on 16 vCPUs (AMD EPYC, Intel Xeon).", "HSE06 single point, 4 runs (154 atoms): 328 to 434 s each on 16 vCPUs (AMD EPYC)."]}